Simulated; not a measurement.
{"formula": "CrH", "space_group": "P6_3/mmc", "property": "relaxed structure and ground state", "method": {"name": "MS2", "program": "VASP 6.6.1", "in_general": "The crystal is relaxed with density functional theory in VASP, a plane-wave PAW code, using MS2, a meta-GGA functional, with spin. DFT starts from a learned potential's guess (PET-MAD or PET-OMat) where that lies near the starting structure, and from the starting structure too where the guess goes far. A few collinear magnetic orders are tried wherever a moment survives, and the relaxation keeps the starting symmetry unless such an order lowers it. All this is at 0 K, for perfectly ordered crystals, without zero-point energy, spin–orbit coupling, a Hubbard U or long-range dispersion forces. VASP gives the energies, forces and stresses, and our own optimiser moves the atoms and the cell, with the stress corrected for the finite cutoff. In our tests, runs on one structure settled in states up to 0.17 eV per atom apart, and volumes were up to 8% too small.", "caveats": ["In our tests on magnetic metals, MS2's runs in VASP on one structure settled in states up to 0.17 eV per atom apart."]}, "structure": {"cell": {"a": 2.738, "c": 4.458}, "sites": [["Cr", "2c", "1/3", "2/3", 0.25], ["H", "2a", 0, 0, 0]], "relaxed_in": "MS2", "starting_structure": "a calculated one from the Alexandria database", "before_relaxation": {"space_group": "P6_3/mmc", "cell": {"a": 2.67, "c": 4.35}, "sites": [["Cr", "2c", "1/3", "2/3", 0.25], ["H", "2a", 0, 0, 0]]}}, "values": {"volume_Å3_per_atom": 7.24, "density_g_per_cm3": 6.08, "formation_energy_eV_per_atom": 0.114, "band_gap_eV": 0.0, "magnetic_order": "antiferromagnetic", "net_spin_moment_μB_per_formula_unit": 0.0, "largest_atomic_spin_moment_μB": 1.76}, "notes_on_the_results": {"notes": ["Relaxed CrH: space group P6_3/mmc, 4 atoms in the primitive cell, 7.24 Å³ per atom, 6.08 g/cm³", "Neighbours: Cr has 6 H at 1.93 Å and 12 Cr (6 at 2.73 and 6 at 2.74 Å) [CrH₆ trigonal prism]. H has 6 Cr at 1.93 Å.", "Formation energy: 0.114 eV per atom, from antiferromagnetic bcc Cr (space group Im-3m) and H₂ molecules.", "Magnetism: antiferromagnetic, with no net moment. Spins are opposed in 2/3 of the Cr–Cr pairs at 2.74 Å and in none at 3.87 Å. The spins form alternating (110) layers, 1.4 Å apart. The moments within atomic spheres, whose radii are about 0.4 of each atom's shortest bond and so grow with it, are Cr ±1.76 μB.", "This is the lowest state found from 22 collinear starts. On one structure close to the final one, rougher runs with fewer k-points give the states these energies in meV per Cr, by the share of Cr–Cr pairs that are opposed: this order (2/3 at 2.74 Å and 2/3 at 4.74 Å), −119; 7/12 at 2.74 Å and 5/9 at 4.74 Å (1.3 μB on Cr), −106; 1/4 at 2.74 Å and 1/3 at 4.74 Å (0.9 μB on Cr), −66; half at 2.74 Å and 4/9 at 4.74 Å (0.9 μB on Cr), −15.8; parallel (0.4 μB on Cr), 0. With each relaxed and with the full k-points, this state lies 41 meV per Cr below the state without moments. The list leaves out further states, from −14.0 up.", "This order shifts atoms by up to 0.06 Å, which is averaged out in the structure above. Before that averaging, Cr has 6 H (2 at 1.89 and 4 at 1.96 Å).", "Band gap (MS2): none, so it is a metal. The density of states at the Fermi level, averaged over about 0.1 eV, is 0.50 per eV per atom."]}, "run_times": {"this_calculation": ["VASP, MS2 single point, 25 runs (light settings): from 31 s (4 atoms, 1,152 k-points) to 55 min (8 atoms, 576 k-points, spin-polarised) on 4 vCPUs, summing to 4.0 h.", "VASP, MS2 single point, 3 runs (spin-polarised): from 11 min (16 atoms, 288 k-points, light settings) to 73 min (8 atoms, 792 k-points) on 16 vCPUs (AMD EPYC), summing to 1.8 h.", "The learned potential PET-OMat, finite-difference Hessian to precondition DFT's relaxation, 13 runs: from 7 s (8 atoms) to 17 s (4 atoms) on 4 vCPUs, summing to 2.3 min.", "VASP, MS2 relaxation, 6 runs (4 atoms, 847 k-points, spin-polarised): from 8.7 min (5 steps) to 68 min (7 steps) on 4 vCPUs (AMD EPYC), summing to 2.6 h.", "VASP, MS2 relaxation, 6 runs: from 4.1 min (4 atoms, 4,800 k-points, 4 steps) to 85 min (8 atoms, 792 k-points, spin-polarised, 4 steps) on 16 vCPUs, summing to 3.8 h.", "VASP, MS2 relaxation (16 atoms, 448 k-points, spin-polarised, 3 steps): 22 min on 32 vCPUs (Intel Xeon).", "VASP, MS2 single point with band energies (8 atoms, 792 k-points, bands at 312 k-points, spin-polarised): 9.7 min on 16 vCPUs (AMD EPYC).", "Together these used 129 vCPU-hours."]}}